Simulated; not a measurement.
{"formula": "YInI6", "space_group": "C2", "property": "relaxed structure and formation energy", "method": {"name": "r²SCAN+rVV10", "program": "our DFT code", "known_error": "On layered crystals in our tests, it missed measured formation enthalpies by 0.08 eV per atom and volumes by 1.9% on average. Its competing phases and elements may have used any of our builds. Put on one zero, their energies agreed within 0.13 meV per atom in nine of ten, but about one magnetic run in fifty ended in another state."}, "notes": ["A learned potential took the relaxation's first steps, and DFT finished it. No distortion of lower symmetry was looked for, except any that an order of spins or orbitals brings, so the crystal may be unstable against one.", "The values with spin–orbit coupling rest on a further run, with no atom moved. All the others leave it out. In our tests on six compounds, our DFT code and VASP differed by 0.01 eV per atom on average in the coupling's effect on the formation energy.", "The hull is built from a list of measured and predicted phases of these elements, in the same method. Most of those were relaxed by a learned potential and then loosely by DFT, which in a few left the potential's cell as it was.", "In our tests the cohesive energies of 22 transition metals missed by 0.4 eV per atom on average, and a compound carries its elements' errors in proportion.", "A label such as I1 counts that element's sites, in the structure's order.", "Through its 6 I, Y shares edges with 3 In. Through its 6 I, In shares edges with 3 Y.", "The formation energy is relative to hcp Y (ferromagnetic in r²SCAN+rVV10, unlike the real metal; the moments lower that metal by about 40 meV per Y atom), fcc In and solid I₂.", "Our list of phases has no other structure of this formula, so none was compared.", "The gap of a halide in r²SCAN+rVV10 is typically 25 to 35% too narrow, by our tests.", "With spin–orbit coupling a gap in r²SCAN+rVV10 is usually too narrow, so it needn't be nearer the real one than the gap without."], "structure": {"cell": {"a": 7.382, "b": 12.791, "c": 7.348, "beta": 109.2}, "sites": [["Y", "2a", 0, 0, 0], ["In", "2a", 0, 0.3328, 0], ["I", "4c", 0.2382, 0.1707, 0.2518], ["I", "4c", 0.2412, 0.3344, 0.7539], ["I", "4c", 0.2454, 0.4927, 0.2491]], "relaxed_in": "r²SCAN+rVV10", "before_relaxation": {"source": "a calculated one from the Open Quantum Materials Database", "space_group": "C2", "cell": {"a": 7.575, "b": 13.154, "c": 7.774, "beta": 108.38}, "sites": [["Y", "2a", 0, 0, 0], ["In", "2a", 0, 0.3319, 0], ["I", "4c", 0.2202, 0.1697, 0.2396], ["I", "4c", 0.2411, 0.3409, 0.765], ["I", "4c", 0.2476, 0.4862, 0.2364]]}}, "values": {"formation_energy_eV_per_atom": -1.104, "energy_above_hull_meV_per_atom": 14, "cohesive_energy_eV_per_atom": 3.07, "band_gap_eV": 1.85, "gap_is_direct": false, "least_direct_gap_eV": 1.99, "density_g_per_cm3": 4.89, "volume_Å3_per_atom": 40.95, "magnetic_order": "none", "formation_energy_with_spin_orbit_eV_per_atom": -1.091, "band_gap_with_spin_orbit_eV": 1.61, "least_direct_gap_with_spin_orbit_eV": 1.73, "dimensions_of_bonding": 2, "is_polar": true, "nearest_neighbours_Å": {"In–I": 2.93, "Y–I": 3.02}, "neighbours": {"Y": "6 I (4 at 3.02 and 2 at 3.03 Å) [YI₆ octahedron]", "In": "6 I (2 at 2.93, 2 at 2.94 and 2 at 2.95 Å) [InI₆ octahedron]", "I1": "1 In at 2.95 Å and 1 Y at 3.02 Å", "I2": "1 In at 2.93 Å and 1 Y at 3.02 Å", "I3": "1 In at 2.94 Å and 1 Y at 3.03 Å"}, "lowest_mixture_of_other_formulas": [{"formula": "InI3", "space_group": "C2/m", "share_of_atoms": 0.5, "formation_energy_eV_per_atom": -0.614, "structure_is_by_analogy": true}, {"formula": "YI3", "space_group": "R-3", "share_of_atoms": 0.5, "formation_energy_eV_per_atom": -1.624, "structure_is_from": "the Materials Project"}], "energy_above_that_mixture_meV_per_atom": 14}, "notes_on_the_results": {"notes": ["The strongest bonds, judged by their lengths, form layers, and the shortest contact between those is I–I at 4.23 Å.", "No moments survive from a start with parallel spins.", "The band gap is indirect, from the zone-boundary point k = (0, 1, 0) to a point near k = (0.64, 0, −0.54). The least direct gap lies at a point near k = (0.3, 1, −0.33). Here k is in the reciprocal axes of the conventional cell."]}, "run_times": {"relaxation_and_ground_state": ["The learned potential PET-MAD, first guess at the structure, which DFT may not use (8 atoms): 12 s on 4 vCPUs (Intel Xeon).", "Our DFT code, r²SCAN+rVV10 single point, 2 runs (8 atoms, 3×3×3 k-mesh): 14 s and 16 s (spin-polarised) on 4 vCPUs (Intel Xeon).", "Our DFT code, r²SCAN+rVV10 relaxation (8 atoms, 3×3×3 k-mesh, 6 steps): 21 s on 4 vCPUs (Intel Xeon).", "Our DFT code, r²SCAN+rVV10 relaxation (8 atoms, 5×5×5 k-mesh, 4 steps): 14 s on 16 vCPUs (Intel Xeon).", "Our DFT code, r²SCAN+rVV10 single point with band energies (8 atoms, 3×3×3 k-mesh, bands at 80 k-points): 14 s on 16 vCPUs (Intel Xeon).", "Our DFT code, r²SCAN+rVV10 single point with band energies, 2 runs (8 atoms, 3×3×3 k-mesh): 19 s (bands at 15 k-points) and 22 s (bands at 30 k-points) on 4 vCPUs (Intel Xeon).", "Our DFT code, r²SCAN+rVV10+SOC single point with band energies, 2 runs (8 atoms, 3×3×3 k-mesh): 12 s (with a search for the band edges over many further k-points) and 17 s (bands at 12 k-points) on 16 vCPUs (Intel Xeon).", "Together these used 22 vCPU-minutes."]}}